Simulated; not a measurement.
{"title": "Infrared bands before and after a step. First ligand exchange, on amorphous SiO₂ with 4.1 OH per nm²: SiMe₃(OMe) binds at O–H and loses Me as CH₄", "sort": "first ligand exchange", "process": "Steps of this sort occur in an inhibitor's adsorption for area-selective deposition. These molecules and this surface are one of many combinations that were calculated for comparison, and need not be a working process.", "equation": "O–H* + SiMe₃(OMe) → O–SiMe₂(OMe)* + CH₄", "notation": "A star marks what is bound to the surface. Me is methyl and OMe is methoxo.", "surface": "amorphous SiO₂ with 4.1 OH per nm²", "molecules": ["SiMe₃(OMe), methoxytrimethylsilane", "CH₄, methane"], "series": [{"series": "on several surfaces: SiMe₃(OMe) binds at X–H and loses Me as CH₄", "what_changes": "the surface", "here": "amorphous SiO₂ with 4.1 OH per nm²"}, {"series": "on amorphous SiO₂ with 4.1 OH per nm²: a precursor of Si binds at O–H and loses Me as CH₄", "what_changes": "the rest of the precursor", "here": "SiMe₃(OMe)"}, {"series": "on amorphous SiO₂ with 4.1 OH per nm²: SiMe₃(OMe) binds at O–H and loses L as HL", "what_changes": "which ligand L reacts", "here": "Me"}], "method": {"structures": "The slab was cut from a glass that the learned potential PET-MAD-S 1.6 quenched from the melt, and that r²SCAN+rVV10 relaxed to zero stress. Its lower part is held, and the cut bonds there are capped with H or OH. That potential chose which silanols to condense, and annealed the top, and r²SCAN+rVV10 then chose among several forms. This is one patch of 1.5 nm² of one glass, whose sites differ from each other and from other patches'. It has strained small rings, and hollows about 5 Å deep. A learned potential (or in a few steps a rule) proposed the step's product, and r²SCAN+rVV10 in our DFT code relaxed it and the surface before the step. Lower forms may exist. The periodic cell is 12.05 by 12.04 Å at 91°, with about 10 Å of vacuum along z. For this record each method relaxed all but the 34 held atoms again, in that same cell, by our quasi-Newton optimiser on VASP's forces, to 0.015 eV/Å unless a doubt says otherwise.", "dft": "Plane-wave PAW DFT in VASP 6.6.1, with a cutoff of 520 eV, the Γ point alone, Gaussian smearing of 0.01 eV, a dipole correction, and no spin unless a note says so. A value is r²SCAN+rVV10's unless it names another method.", "vibrations": "Each method's force constants are from central differences of its forces, at ±0.03 Å, or ±0.015 Å for an H on C, N, O, F or another H. Only the atoms whose positions are listed move: the added and the reacting groups, some other groups whose bond to H the step stretches, shortens or turns, and some of the atoms that hold them. The others are held in place, and atoms that a translation of the slab relates share their constants.", "bands": "A band gathers nearby modes with one assignment, and gives their summed intensity and their mean wavenumber, weighted by the intensities of r²SCAN+rVV10's modes. Another method's modes, and those with every moving H replaced by D, are matched by overlap, and left out where that is poor. Modes under 300 cm⁻¹ aren't given, nor the slab's own, nor most that are dark because like groups move out of phase. A band's coupling is the kinetic energy that the held neighbours would have as free masses, as a share of its own. It's stated from 4%, where the band is less sure, and the band is left out from 8%, or from 30% for a ligand's own motion. Some that are given still lie among the slab's own phonons, and would mix with them.", "assignments": "Our code makes the assignments, by each bond's share of the potential energy and the bends' kinetic energies. Shares are rough for bends, and for bonds in a ring or a bridge, so a name with a share under half is unsure too. “On” lists a group's bonded neighbours, and a dash says nothing of a bond's order. Symmetric and antisymmetric compare a bridge's bonds to like atoms, and otherwise the like bonds of the atom that is named first. A skeletal bend changes the directions of the named atom's bonds to heavy atoms. Its share is scaled down above 1100 cm⁻¹, where such motion is mostly recoil. A group is called hydrogen-bonded if its H points towards a C, N, O or F within 2.2 Å, and weakly so within 2.6 Å. Those limits are 2.3 and 2.9 Å for a heavier chalcogen or halogen, and 1.8 and 2.05 Å for a hydride. A force constant is the Cartesian one between the bond's two atoms, along the bond, and not a valence one.", "intensities": "An intensity is the usual double-harmonic one, per mole of cells, for only the named directions of the field. The normal one is from the slope of the whole cell's dipole, so it includes the slab's screening, and is that for a field in the vacuum. That slope is found from the forces in fields of ±0.1 V/Å in PBEsol, and otherwise from the displacements. The in-plane one sums both directions, from PBEsol's Born charges by perturbation theory, with no dipole correction. These are rough on so few k-points, and what their sum misses zero by is taken off the slab's own heavy atoms. ", "anharmonicity": "“With anharmonicity” is an estimate for stretches of H, which takes each bond as a Morse oscillator whose exponent is from DFT's forces at ±0.06 Å, with one exponent for all of a carbon's H. It's rough for hydrogen-bonded groups."}, "known_errors": ["Against 27 measured bands of groups on oxides and nitrides, mostly as powders or films, r²SCAN+rVV10's wavenumbers (with anharmonicity for stretches of H, and otherwise harmonic) are a median 1.5% off, or 27 cm⁻¹, with 11 too high. 25 are within 6%, and the worst is 9% off. Of 24 differences of 20 cm⁻¹ or more between like bands, 19 have the right sign, and their median error is 60%. 2 more measured bands couldn't be matched with a calculated one. 1 hadn't finished, and couldn't turn the verdict. That missed our marks, which were a median of 2.5%, nine in ten within 6%, four signs in five, and differences to 50%.", "Intensities weren't checked on surfaces. In 21 measured bands of 8 small gases, r²SCAN+rVV10's are a median 18% off, and lie between 0.7 and 1.6 times the measured ones, which are themselves unsure by 10 to 20%.", "The former's intensities of over 10 km/mol changed by a median of under 1% (at most 87%).", "The former's intensities of over 10 km/mol changed by a median 3% (at most 25%).", "Wavenumbers are unscaled, and are for this one structure at rest, with its periodic images moving in phase. Overtones, Fermi resonances, line widths, temperature, other conformers and sites, and coupling to groups that are held are all left out."], "before_the_step": {"moving_atoms": "Si₄H₄O₄", "modes_given": "12 of 36", "bands": [{"assignment": "O–H stretch of OH on Si", "at": "O92 O98", "modes": 2, "harmonic_per_cm": {"r²SCAN+rVV10": 3847, "rev-vdW-DF2": 3718, "PBEsol": 3740}, "range_per_cm": [3844, 3850], "with_anharmonicity_per_cm": 3662, "harmonic_with_D_per_cm": 2801, "bond_Å": {"r²SCAN+rVV10": 0.96, "rev-vdW-DF2": 0.97, "PBEsol": 0.97}, "force_constant_eV_per_Å2": 50.7}, {"assignment": "O–H stretch of hydrogen-bonded OH on Si", "at": "O100", "modes": 1, "harmonic_per_cm": {"r²SCAN+rVV10": 3609, "rev-vdW-DF2": 3444, "PBEsol": 3335}, "with_anharmonicity_per_cm": 3395, "harmonic_with_D_per_cm": 2627, "normal_intensity_km_per_mol": {"r²SCAN+rVV10": 0.3, "rev-vdW-DF2": 0.0, "PBEsol": 1.0}, "bond_Å": {"r²SCAN+rVV10": 0.972, "rev-vdW-DF2": 0.985, "PBEsol": 0.994}, "force_constant_eV_per_Å2": 44.3, "hydrogen_bond": "1.89 Å from H to O"}, {"assignment": "O–H stretch of hydrogen-bonded OH on Si", "at": "O96", "modes": 1, "harmonic_per_cm": {"r²SCAN+rVV10": 3513, "rev-vdW-DF2": 3372, "PBEsol": 3268}, "with_anharmonicity_per_cm": 3273, "harmonic_with_D_per_cm": 2563, "bond_Å": {"r²SCAN+rVV10": 0.974, "rev-vdW-DF2": 0.986, "PBEsol": 0.993}, "force_constant_eV_per_Å2": 42.7, "hydrogen_bond": "1.70 Å from H to O"}, {"assignment": "bend of OH on Si", "at": "O100", "modes": 1, "harmonic_per_cm": {"r²SCAN+rVV10": 1080, "rev-vdW-DF2": 1074, "PBEsol": 1119}, "harmonic_with_D_per_cm": 830}, {"assignment": "Si–O stretch of OH on Si", "at": "O92 O96 O98 O100", "share_percent": 78, "mixed_with": "motion of the slab's own bonds (16%)", "modes": 4, "harmonic_per_cm": {"r²SCAN+rVV10": 972, "rev-vdW-DF2": 945, "PBEsol": 960}, "range_per_cm": [947, 987], "by_field_per_cm": {"normal": 978, "in_plane": 969}, "harmonic_with_D_per_cm": 960, "bond_Å": {"r²SCAN+rVV10": 1.618, "rev-vdW-DF2": 1.631, "PBEsol": 1.627}, "force_constant_eV_per_Å2": 28.2}, {"assignment": "bend of OH on Si", "at": "O98", "share_percent": 77, "modes": 1, "harmonic_per_cm": {"r²SCAN+rVV10": 919, "rev-vdW-DF2": 912, "PBEsol": 908}}, {"assignment": "bend of OH on Si", "at": "O92 O96", "share_percent": 59, "mixed_with": "Si–O stretch of OH on Si (18%); motion of the slab's own bonds (18%)", "modes": 2, "harmonic_per_cm": {"r²SCAN+rVV10": 863, "rev-vdW-DF2": 846, "PBEsol": 844}, "range_per_cm": [848, 878], "by_field_per_cm": {"normal": 854, "in_plane": 864}}], "strongest_left_out_for_their_coupling": ["torsion of OH on Si", "skeletal bend at Si on four O"], "agreement": "rev-vdW-DF2's wavenumbers lie a mean 2.6% below r²SCAN+rVV10's, and it agrees on the order of 6 of 6 pairs of bands 20 to 200 cm⁻¹ apart. PBEsol's wavenumbers lie a mean 2.6% below r²SCAN+rVV10's, and it agrees on the order of 6 of 6 pairs of bands 20 to 200 cm⁻¹ apart.", "positions_Å": "Si71 10.34 0.70 13.22; Si72 8.27 6.40 13.46; Si74 7.40 1.83 13.58; Si79 11.20 6.58 13.61; O92 11.33 0.78 14.50; H93 11.51 1.64 14.88; O96 8.53 5.05 14.32; H97 7.86 4.39 14.55; O98 7.22 2.84 14.84; H99 7.05 2.46 15.71; O100 11.25 5.31 14.60; H101 10.37 4.94 14.75"}, "after_the_step": {"moving_atoms": "Si₅C₃H₁₂O₅", "modes_given": "36 of 75", "bands": [{"assignment": "O–H stretch of hydrogen-bonded OH on Si", "at": "O96", "modes": 1, "harmonic_per_cm": {"r²SCAN+rVV10": 3476, "rev-vdW-DF2": 3318, "PBEsol": 3176}, "with_anharmonicity_per_cm": 3238, "harmonic_with_D_per_cm": 2531, "bond_Å": {"r²SCAN+rVV10": 0.979, "rev-vdW-DF2": 0.992, "PBEsol": 1.003}, "force_constant_eV_per_Å2": 41.1, "hydrogen_bond": "1.82 Å from H to O"}, {"assignment": "O–H stretch of hydrogen-bonded OH on Si", "at": "O98", "modes": 1, "harmonic_per_cm": {"r²SCAN+rVV10": 3368, "rev-vdW-DF2": 3216, "PBEsol": 3050}, "with_anharmonicity_per_cm": 3112, "harmonic_with_D_per_cm": 2457, "normal_intensity_km_per_mol": {"r²SCAN+rVV10": 0.7, "rev-vdW-DF2": 0.8, "PBEsol": 1.5}, "bond_Å": {"r²SCAN+rVV10": 0.982, "rev-vdW-DF2": 0.995, "PBEsol": 1.007}, "force_constant_eV_per_Å2": 39.6, "hydrogen_bond": "1.66 Å from H to O"}, {"assignment": "O–H stretch of hydrogen-bonded OH on Si", "at": "O100", "modes": 1, "harmonic_per_cm": {"r²SCAN+rVV10": 3189, "rev-vdW-DF2": 3038, "PBEsol": 2847}, "with_anharmonicity_per_cm": 2894, "harmonic_with_D_per_cm": 2333, "bond_Å": {"r²SCAN+rVV10": 0.991, "rev-vdW-DF2": 1.005, "PBEsol": 1.017}, "force_constant_eV_per_Å2": 36.3, "hydrogen_bond": "1.66 Å from H to O"}, {"assignment": "antisymmetric C–H stretch of CH₃ on Si", "at": "C103 C111", "modes": 4, "harmonic_per_cm": {"r²SCAN+rVV10": 3110, "rev-vdW-DF2": 3025, "PBEsol": 3043}, "range_per_cm": [3105, 3114], "with_anharmonicity_per_cm": 2984, "harmonic_with_D_per_cm": 2300, "normal_intensity_km_per_mol": {"r²SCAN+rVV10": 4.4, "rev-vdW-DF2": 1.9, "PBEsol": 3.1}, "in_plane_intensity_km_per_mol": {"PBEsol": 1500}, "bond_Å": {"r²SCAN+rVV10": 1.094, "rev-vdW-DF2": 1.102, "PBEsol": 1.103}, "force_constant_eV_per_Å2": 30.2}, {"assignment": "antisymmetric C–H stretch of CH₃ on O", "at": "C115", "modes": 2, "harmonic_per_cm": {"r²SCAN+rVV10": 3102, "rev-vdW-DF2": 3016, "PBEsol": 3029}, "range_per_cm": [3092, 3116], "by_field_per_cm": {"normal": 3093, "in_plane": 3108}, "with_anharmonicity_per_cm": 2974, "harmonic_with_D_per_cm": 2303, "normal_intensity_km_per_mol": {"r²SCAN+rVV10": 8.1, "rev-vdW-DF2": 14, "PBEsol": 4.9}, "in_plane_intensity_km_per_mol": {"PBEsol": 8.4}, "bond_Å": {"r²SCAN+rVV10": 1.092, "rev-vdW-DF2": 1.101, "PBEsol": 1.103}, "force_constant_eV_per_Å2": 30.1}, {"assignment": "symmetric C–H stretch of CH₃ on Si", "at": "C103 C111", "modes": 2, "harmonic_per_cm": {"r²SCAN+rVV10": 3027, "rev-vdW-DF2": 2947, "PBEsol": 2951}, "range_per_cm": [3021, 3027], "with_anharmonicity_per_cm": 2901, "harmonic_with_D_per_cm": 2176, "normal_intensity_km_per_mol": {"r²SCAN+rVV10": 0.9, "rev-vdW-DF2": 0.8, "PBEsol": 4.3}, "in_plane_intensity_km_per_mol": {"PBEsol": 31}, "bond_Å": {"r²SCAN+rVV10": 1.094, "rev-vdW-DF2": 1.102, "PBEsol": 1.103}, "force_constant_eV_per_Å2": 30.2}, {"assignment": "symmetric C–H stretch of CH₃ on O", "at": "C115", "modes": 1, "harmonic_per_cm": {"r²SCAN+rVV10": 3009, "rev-vdW-DF2": 2936, "PBEsol": 2944}, "with_anharmonicity_per_cm": 2880, "harmonic_with_D_per_cm": 2154, "normal_intensity_km_per_mol": {"r²SCAN+rVV10": 0.5, "rev-vdW-DF2": 0.0, "PBEsol": 6.5}, "in_plane_intensity_km_per_mol": {"PBEsol": 32}, "bond_Å": {"r²SCAN+rVV10": 1.093, "rev-vdW-DF2": 1.101, "PBEsol": 1.103}, "force_constant_eV_per_Å2": 30.0}, {"assignment": "antisymmetric deformation of CH₃ on O", "at": "C115", "modes": 2, "harmonic_per_cm": {"r²SCAN+rVV10": 1487, "rev-vdW-DF2": 1444, "PBEsol": 1424}, "range_per_cm": [1482, 1491], "harmonic_with_D_per_cm": 1072, "normal_intensity_km_per_mol": {"r²SCAN+rVV10": 4.5, "rev-vdW-DF2": 4.1, "PBEsol": 4.0}, "in_plane_intensity_km_per_mol": {"PBEsol": 12}}, {"assignment": "umbrella of CH₃ on O", "at": "C115", "modes": 1, "harmonic_per_cm": {"r²SCAN+rVV10": 1471, "rev-vdW-DF2": 1430, "PBEsol": 1410}, "normal_intensity_km_per_mol": {"r²SCAN+rVV10": 0.0, "rev-vdW-DF2": 0.0, "PBEsol": 0.2}, "in_plane_intensity_km_per_mol": {"PBEsol": 0.6}}, {"assignment": "antisymmetric deformation of CH₃ on Si", "at": "C103 C111", "modes": 4, "harmonic_per_cm": {"r²SCAN+rVV10": 1445, "rev-vdW-DF2": 1405, "PBEsol": 1382}, "range_per_cm": [1432, 1448], "harmonic_with_D_per_cm": 1042, "normal_intensity_km_per_mol": {"r²SCAN+rVV10": 6.6, "rev-vdW-DF2": 6.1, "PBEsol": 7.0}, "in_plane_intensity_km_per_mol": {"PBEsol": 12}}, {"assignment": "umbrella of CH₃ on Si", "at": "C103 C111", "modes": 2, "harmonic_per_cm": {"r²SCAN+rVV10": 1280, "rev-vdW-DF2": 1253, "PBEsol": 1226}, "range_per_cm": [1277, 1285], "harmonic_with_D_per_cm": 1021, "normal_intensity_km_per_mol": {"r²SCAN+rVV10": 28, "rev-vdW-DF2": 23, "PBEsol": 38}, "in_plane_intensity_km_per_mol": {"PBEsol": 65}}, {"assignment": "bend of OH on Si", "at": "O96", "share_percent": 74, "modes": 1, "harmonic_per_cm": {"r²SCAN+rVV10": 1218, "rev-vdW-DF2": 1210, "PBEsol": 1262}}, {"assignment": "rock of CH₃ on O", "at": "C115", "modes": 2, "harmonic_per_cm": {"r²SCAN+rVV10": 1195, "rev-vdW-DF2": 1157, "PBEsol": 1155}, "range_per_cm": [1172, 1198], "harmonic_with_D_per_cm": 925, "normal_intensity_km_per_mol": {"r²SCAN+rVV10": 0.6, "rev-vdW-DF2": 2.6, "PBEsol": 28}}, {"assignment": "antisymmetric Si–O stretch of O on two Si", "at": "O92", "share_percent": 77, "modes": 1, "harmonic_per_cm": {"r²SCAN+rVV10": 1122, "PBEsol": 1087}, "bond_Å": {"r²SCAN+rVV10": 1.619, "rev-vdW-DF2": 1.633, "PBEsol": 1.63}, "force_constant_eV_per_Å2": 26.0}, {"assignment": "bend of OH on Si", "at": "O98 O100", "share_percent": 52, "modes": 2, "harmonic_per_cm": {"r²SCAN+rVV10": 1090, "rev-vdW-DF2": 1086, "PBEsol": 1109}, "range_per_cm": [1062, 1095]}, {"assignment": "O–C stretch of CH₃ on O", "at": "C115", "share_percent": 62, "modes": 1, "harmonic_per_cm": {"r²SCAN+rVV10": 1054, "rev-vdW-DF2": 1023, "PBEsol": 1053}, "bond_Å": {"r²SCAN+rVV10": 1.434, "rev-vdW-DF2": 1.443, "PBEsol": 1.432}, "force_constant_eV_per_Å2": 19.7}, {"assignment": "Si–O stretch of OH on Si", "at": "O98", "share_percent": 63, "mixed_with": "bend of OH on Si (18%); motion of the slab's own bonds (16%)", "modes": 1, "harmonic_per_cm": {"r²SCAN+rVV10": 1003, "rev-vdW-DF2": 976, "PBEsol": 992}, "harmonic_with_D_per_cm": 1016, "bond_Å": {"r²SCAN+rVV10": 1.598, "rev-vdW-DF2": 1.61, "PBEsol": 1.606}, "force_constant_eV_per_Å2": 31.4}, {"assignment": "Si–O stretch of OH on Si", "at": "O96 O100", "modes": 2, "harmonic_per_cm": {"r²SCAN+rVV10": 956, "rev-vdW-DF2": 924, "PBEsol": 941}, "range_per_cm": [933, 964], "by_field_per_cm": {"normal": 963, "in_plane": 956}, "harmonic_with_D_per_cm": 958, "bond_Å": {"r²SCAN+rVV10": 1.621, "rev-vdW-DF2": 1.634, "PBEsol": 1.631}, "force_constant_eV_per_Å2": 26.7}, {"assignment": "rock of CH₃ on Si", "at": "C103 C111", "share_percent": 64, "modes": 2, "harmonic_per_cm": {"r²SCAN+rVV10": 858, "rev-vdW-DF2": 835, "PBEsol": 826}, "range_per_cm": [853, 867]}, {"assignment": "antisymmetric Si–C stretch of CH₃ on Si", "at": "C103 C111", "share_percent": 59, "mixed_with": "skeletal bend at Si on two C and two O (20%); rock of CH₃ on Si (16%)", "modes": 1, "harmonic_per_cm": {"r²SCAN+rVV10": 823, "rev-vdW-DF2": 803, "PBEsol": 806}, "harmonic_with_D_per_cm": 740, "bond_Å": {"r²SCAN+rVV10": 1.844, "rev-vdW-DF2": 1.856, "PBEsol": 1.849}, "force_constant_eV_per_Å2": 16.4}, {"assignment": "rock of CH₃ on Si", "at": "C103 C111", "share_percent": 51, "mixed_with": "torsion of OH on Si (33%)", "modes": 1, "harmonic_per_cm": {"r²SCAN+rVV10": 753, "rev-vdW-DF2": 736, "PBEsol": 723}}, {"assignment": "rock of CH₃ on Si", "at": "C103 C111", "share_percent": 64, "mixed_with": "antisymmetric Si–C stretch of CH₃ on Si (24%)", "modes": 1, "harmonic_per_cm": {"r²SCAN+rVV10": 693, "rev-vdW-DF2": 676, "PBEsol": 668}, "harmonic_with_D_per_cm": 554}], "strongest_left_out_for_their_coupling": ["torsion of OH on Si", "Si–O stretch of O on C and Si", "symmetric Si–C stretch of CH₃ on Si", "skeletal bend at Si on two C and two O"], "agreement": "rev-vdW-DF2's wavenumbers lie a mean 2.8% below r²SCAN+rVV10's, and it agrees on the order of 40 of 40 pairs of bands 20 to 200 cm⁻¹ apart. PBEsol's wavenumbers lie a mean 3.3% below r²SCAN+rVV10's, and it agrees on the order of 41 of 47 pairs of bands 20 to 200 cm⁻¹ apart.", "positions_Å": "Si71 10.32 0.70 13.23; Si72 8.25 6.48 13.48; Si74 7.39 1.87 13.63; Si79 11.20 6.57 13.62; O92 11.28 0.83 14.51; O96 8.37 5.13 14.39; H97 9.29 4.98 14.68; O98 7.29 2.80 14.92; H99 7.54 3.74 14.79; O100 11.08 5.31 14.62; H101 11.71 4.56 14.72; Si102 11.81 1.83 15.70; C103 10.40 2.50 16.67; H104 9.92 1.71 17.25; H105 9.62 2.92 16.02; H106 10.72 3.28 17.36; C111 13.05 0.86 16.68; H112 12.55 0.02 17.17; H113 13.53 1.47 17.45; H114 13.83 0.44 16.04; C115 13.85 3.06 14.41; O116 12.55 3.15 15.00; H117 14.13 4.06 14.05; H118 13.84 2.37 13.56; H119 14.59 2.74 15.14"}, "difference_spectrum": {"about": "r²SCAN+rVV10's harmonic spectrum of the moving groups alone, after the step less before, for a field along the normal, with Gaussian lines 20 cm⁻¹ wide at half height. These are its largest peaks above 1030 cm⁻¹ that come from the bands given, each as the km/mol of one line of the same height. A band that only shifts makes a loss beside a gain, though one of the two can be too low or too weak to be listed. Gases aren't included. Nor are any groups that were held, whose intensities can change by as much or more, as an adsorbate screens or turns them.", "peaks": [{"per_cm": 3849, "mostly": "O–H stretch of OH on Si"}, {"per_cm": 3513, "mostly": "O–H stretch of hydrogen-bonded OH on Si"}, {"per_cm": 3476, "mostly": "O–H stretch of hydrogen-bonded OH on Si"}, {"per_cm": 3189, "mostly": "O–H stretch of hydrogen-bonded OH on Si"}, {"per_cm": 3094, "gain": 8.8, "mostly": "antisymmetric C–H stretch of CH₃ on O"}, {"per_cm": 1482, "gain": 4.5, "mostly": "antisymmetric deformation of CH₃ on O"}, {"per_cm": 1445, "gain": 6.2, "mostly": "antisymmetric deformation of CH₃ on Si"}, {"per_cm": 1283, "mostly": "umbrella of CH₃ on Si"}, {"per_cm": 1217, "mostly": "bend of OH on Si"}, {"per_cm": 1122, "mostly": "antisymmetric Si–O stretch of O on two Si"}, {"per_cm": 1078, "mostly": "bend of OH on Si"}, {"per_cm": 1057, "mostly": "O–C stretch of CH₃ on O"}], "held_groups": "By PBEsol's forces in fields of ±0.1 V/Å, and with each bond as a local mode, the held bonds' stretches' summed normal intensity goes from 32 to 14 km/mol for 2 O–H."}, "run_times": ["r²SCAN+rVV10 relaxation in VASP, after a rough warm-up in PBEsol, 2 runs (101 to 114 atoms): 1,939 to 2,185 s each on 32 vCPUs (AMD EPYC, Intel Xeon).", "r²SCAN+rVV10 force constants and dipole derivatives by finite differences in VASP, after a rough warm-up in PBEsol, 16 runs (101 to 114 atoms): 1,078 to 8,403 s each on 32 vCPUs (AMD EPYC, Intel Xeon).", "rev-vdW-DF2 relaxation in VASP, after a rough warm-up in PBEsol, 2 runs (101 to 114 atoms): 1,673 to 2,293 s each on 16 vCPUs (AMD EPYC, Intel Xeon).", "rev-vdW-DF2 force constants and dipole derivatives by finite differences in VASP, after a rough warm-up in PBEsol, 12 runs (101 to 114 atoms): 746 to 5,592 s each on 16 vCPUs (AMD EPYC, Intel Xeon).", "PBEsol relaxation in VASP, after a rough warm-up in PBEsol, 2 runs (101 to 114 atoms): 934 to 1,085 s each on 16 vCPUs (AMD EPYC, Intel Xeon).", "PBEsol force constants and dipole derivatives by finite differences in VASP, after a rough warm-up in PBEsol, 12 runs (101 to 114 atoms): 364 to 3,349 s each on 16 vCPUs (AMD EPYC, Intel Xeon).", "PBEsol Born charges by perturbation theory in VASP, after a rough warm-up in PBEsol, 2 runs (101 to 114 atoms): 3,804 to 5,166 s each on 16 vCPUs (AMD EPYC).", "PBEsol forces in two fields along the normal in VASP, after a rough warm-up in PBEsol, 2 runs (101 to 114 atoms): 217 to 328 s each on 16 vCPUs (AMD EPYC, Intel Xeon)."]}